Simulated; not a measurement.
{"formula": "Mn3Pd3Pt2", "space_group": "Cmmm", "property": "orbital make-up of the electronic states", "method": {"name": "r²SCAN, with Löwdin's projections of the states", "program": "our DFT code", "known_error": "In our tests on 61 crystals, our DFT code and VASP agreed within 0.05 eV on a centre and 1 point on a share nine times in ten, but another choice of orbitals often changes a share by 10 to 60% of itself, and typically moves a centre by 0.1 eV, or by 0.3 for an early metal's d and 0.7 for a metal's p."}, "notes": ["Our DFT code projects the states on free atoms' orbitals, made orthogonal by Löwdin's method, and our own script averages over energy, so counts and shares are approximate.", "A shell's centre is the mean energy of the middle 80% of its filled states, over all its element's atoms, and its marks are the means around their 10% and 90% points. Its count includes its share of the bonds, so a formally empty shell has one too.", "Energies are from the Fermi level, and states are counted down to −12 eV. A shell may have gaps between its marks, so its centre is a mean and needn't be a level. Weight in a distant band can pull a mark far out, and the centre too.", "Densities of states are of both spins, and are converged to about 5%, except beside narrow peaks and in dips. Those at the Fermi level are averaged over about 0.1 eV, so beside a steep edge they take in its tail.", "The rest of the states lies in shells that aren't named, such as most elements' outer s, or in no orbital, as between the atoms. Most metals' empty p shells aren't projected on, so their neighbours' counts and shares take in part of that weight.", "These states are calculated without spin–orbit coupling, which would split Pt 5d.", "The remaining notes are on the crystal's structure and ground state.", "r²SCAN can give a metal moments that are too large, or that the real one lacks, and can choose the wrong order.", "r²SCAN's large moments on Mn made several metals' volumes over 5% too large in our tests."], "structure": {"cell": {"a": 7.549, "b": 7.931, "c": 3.957}, "sites": [["Mn", "2a", 0, 0, 0], ["Mn", "4j", 0, 0.2628, 0.5], ["Pd", "2b", 0.5, 0, 0], ["Pd", "4h", 0.2359, 0, 0.5], ["Pt", "4e", 0.25, 0.25, 0]], "relaxed_in": "r²SCAN", "starting_structure": "a calculated one from the Open Quantum Materials Database"}, "values": {"filled_shells": {"Mn 3d": {"electrons_per_atom": 5.4, "centre_eV": -3.08, "lower_mark_eV": -4.9, "upper_mark_eV": -1.1}, "Pd 4d": {"electrons_per_atom": 9.4, "centre_eV": -2.9, "lower_mark_eV": -5.0, "upper_mark_eV": -0.9}, "Pt 5d": {"electrons_per_atom": 9.1, "centre_eV": -3.1, "lower_mark_eV": -5.1, "upper_mark_eV": -0.9}}, "states_at_the_fermi_level_per_eV_per_atom": 0.41, "mean_states_per_eV_per_atom_in_ranges_from_the_fermi_level": {"−1.5 to 0 eV": 1.06, "−0.3 to 0 eV": 0.58, "0 to 0.3 eV": 0.3, "0 to 1.5 eV": 0.23}, "shares_at_the_fermi_level_percent": {"Pd 4d": 30, "Pt 5d": 26, "Mn 3d": 16, "the rest": 28}, "states_at_the_fermi_level_per_eV_per_atom_of_its_element": {"Mn 3d": 0.18, "Pd 4d": 0.33, "Pt 5d": 0.43}}, "ground_state": {"method": "r²SCAN", "program": "our DFT code", "energy_above_hull_meV_per_atom": 8, "magnetic_order": "ferrimagnetic"}, "notes_on_the_results": {"notes": ["Within 1.5 eV of the Fermi level the density of states, per eV and atom and averaged over about 0.1 eV, is highest (1.48) at the lower end of that range. Within 1.5 eV of the Fermi level it is lowest (0.16) at +0.85 eV."]}, "run_times": {"this_property": ["Our DFT code, r²SCAN single point with density of states (8 atoms, 441 k-points, 2,448-point k-mesh for the density of states, spin-polarised): 54 s on 16 vCPUs (Intel Xeon)."]}}